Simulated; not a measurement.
{"material": "A free film of polar orthorhombic (Pca2₁) Hf0.5Zr0.5O2 with (100) faces, 6 layers of cations thick, at its crystal's own lattice, with 2 × (O replaced by NH) on each face of the cell", "series": ["A free film of polar orthorhombic (Pca2₁) Hf0.5Zr0.5O2 with (100) faces, 6 layers of cations thick, at its crystal's own lattice, with both faces ended alike. What changes is the ending.", "A free film of a compound in the phase polar orthorhombic (Pca2₁) with (100) faces, 6 layers of cations thick, at its crystal's own lattice, with 2 × (O replaced by NH) on each face of the cell. What changes is the compound.", "A free film of Hf0.5Zr0.5O2 with faces that come from the fluorite cube's {100}, 6 layers of cations thick, at its crystal's own lattice, with 2 × (O replaced by NH) on each face of the cell. What changes is the phase and its face.", "A free film of polar orthorhombic (Pca2₁) Hf0.5Zr0.5O2 with (100) faces, 6 layers of cations thick, at its crystal's own lattice, with n × (O replaced by NH) on each face of the cell. What changes is the number n."], "method": "Plane-wave PAW DFT in VASP 6.6.1, with static nuclei and a 600 eV cutoff, on a neutral periodic film of Zr6Hf6O20N4H4 with 14 Å of vacuum and a dipole correction. It was cut from the crystal's r²SCAN+rVV10 structure (indexed on a cell of 5.248, 5.039 and 5.061 Å at 90.0°, 90.2° and 90.0°), with a face of 5.039 × 5.061 Å at 90.0°. Hf and Zr fill alternate planes, which cross the film. Energies are on a 2×2 k-mesh that is shifted off Γ. Levels are on a 2×2 one with Γ, which can miss a band's edge, and so are HSE06's energies, as differences from r²SCAN+rVV10's. One-shot HSE06 is HSE06's energy and levels on r²SCAN+rVV10's orbitals, without self-consistency. There is no vibrational energy, substrate or electrode. The learned potential PET-MAD, with an electrostatic term of ours, relaxed 1200 arrangements of a face on 1 cut of the crystal, with the inside held, and then 47 whole films. With its steps, r²SCAN+rVV10 relaxed 3 structures, and this is the lowest that keeps the phase. The others ended +0.04 and +0.17 eV from it. No larger cell was searched, and no other phase unless the film fell into it. Every atom was free, with no symmetry. The other functionals' values are single points on that structure and on its crystal's. By our own marks, a film keeps its phase if at most a twentieth of its middle layers' bonds break, as few are new, and as vectors they lie within 0.35 Å of the crystal's on average. A bond that moves by over 1.2 Å counts as broken.", "known_errors": ["We have no measured energy for this sort of ending.", "The crystals' ionisation energies in HSE06, one-shot or self-consistent, against 9 from photoemission on oxides and GaN: 7% off on average (our mark is 10%), and 3 are too large in size; the changes between them are 71% off (mark 50%), and 24 of 27 go the right way. This missed our marks.", "A search with twice the effort, from another seed, found a lower form, by over 0.02 J/m², in 3 of 34 films with an ending or moved ions that keep their phase. The largest gain was 0.09 J/m², or 8% of their mean surface energy.", "The records give the forms so found, but a film with no such start may have missed as much.", "With hydrogen on the faces, the levels depend on which of several nearly tied arrangements is lowest. In 33 of our first 94 watered films with several forms, those within 0.1 eV of each other differed by over 0.5 eV in the vacuum's step, and by up to 1.9 eV, or 30% of an ionisation energy.", "In PBEsol, Quantum ESPRESSO's energies for each area differ from VASP's by 1.1% on average, in 82 of our bare films.", "On average over the 306 of our bare Hf0.5Zr0.5O2 films that had both, one-shot HSE06 differs from self-consistent HSE06 by 0.2% in the energy for each area, +0.05 eV (+0.6%) in the ionisation energy and +0.13 eV (+2.4%) in the gap."], "doubts": ["Some of these results are doubtful; see the notes after them."], "thickness_at_the_crystal's_density_nm": 1.57, "r²SCAN+rVV10_phase": "Of the 42 bonds that its middle has as cut, it has broken 0, and it has made 0 new. As vectors they lie 0.05 Å from the crystal's. The coordination there is 6.7. So it keeps its phase.", "energies": {"about": "The film's energy over that of its crystal and the gases, for the area of its two faces, so it's their mean. The cell takes up 4 NH3 and gives off 4 H2O, as free molecules at 0 K.", "surface_energy_J_per_m2": {"r²SCAN+rVV10": 3.236, "r²SCAN": 3.017, "PBEsol": 2.762, "LDA": 3.01, "one-shot HSE06": 2.735, "HSE06": 2.731, "spread_as_percent_of_the_main_value": 16}, "the_compound's_usual_phase": "monoclinic (P2₁/c)", "the_film's_energy_over_that_phase's_crystal_and_the_gases_meV_per_cation": {"r²SCAN+rVV10": 897.2, "r²SCAN": 854.9, "PBEsol": 787.8, "LDA": 841.9, "one-shot HSE06": 791.6, "HSE06": 791.1}, "its_own_crystal's_part_of_that_meV_per_cation": {"r²SCAN+rVV10": 38.7, "r²SCAN": 54.6, "PBEsol": 55.2, "LDA": 43.3, "one-shot HSE06": 66.1, "HSE06": 66.5}, "coverage": "7.84 × (O replaced by NH) per nm²", "energy_of_the_change_from_the_bare_film_eV": {"for": "each (O replaced by NH)", "r²SCAN+rVV10": 1.084, "r²SCAN": 1.126, "PBEsol": 0.969, "LDA": 0.946, "one-shot HSE06": 1.021, "HSE06": 1.021, "methods_agree_on_the_sign": "yes"}}, "r²SCAN+rVV10_stress": {"about": "The film's stress beyond its crystal's, as the mean of its two faces. It's positive where a face would shrink, and x is along the cell's first axis.", "surface_stress_N_per_m": {"xx": -2.23, "yy": -2.31, "xy": -3.7}}, "r²SCAN+rVV10_polarisation": {"the_crystal's_bound_charge_by_formal_charges": "0.04 e on each face of the cell (3 μC/cm²), positive on the top", "cations'_mean_shift_against_the_anions_along_x_y_and_the_normal_A": {"in_the_crystal": [0.0, -0.288, 0.015], "in_the_film's_middle": [-0.005, -0.274, 0.006]}, "about_that_shift": "The film's is the crystal's, plus the mean change in each middle cation's offset from the centre of the 8 anions that are its nearest in the unstrained crystal.", "that_shift_in_the_middle_along_the_crystal's_as_percent_of_it": 95}, "levels_eV": {"the_top's_vacuum_over_the_bottom's": {"r²SCAN+rVV10": -0.17, "r²SCAN": -0.17, "PBEsol": -0.15, "LDA": -0.15, "HSE06": -0.18}, "about_the_edges": "Against the vacuum beside each face. The film's own edges are its last filled and first empty levels, wherever in the film they lie. The crystal's edges are those of the bulk, placed by the mean potential at the middle layers' cations, so they leave out surface states and confinement.", "the_film's_own_edges": {"r²SCAN+rVV10": {"top": {"ionisation_energy": 5.29, "electron_affinity": 2.11}, "bottom": {"ionisation_energy": 5.46, "electron_affinity": 2.28}, "gap": 3.18}, "one-shot HSE06": {"top": {"ionisation_energy": 5.87, "electron_affinity": 1.7}, "bottom": {"ionisation_energy": 6.04, "electron_affinity": 1.87}, "gap": 4.17}, "HSE06": {"top": {"ionisation_energy": 5.79, "electron_affinity": 1.71}, "bottom": {"ionisation_energy": 5.97, "electron_affinity": 1.89}, "gap": 4.08}}, "the_crystal's_edges": {"r²SCAN+rVV10": {"top": {"ionisation_energy": 5.82, "electron_affinity": 1.33}, "bottom": {"ionisation_energy": 5.99, "electron_affinity": 1.5}, "gap": 4.49}, "one-shot HSE06": {"top": {"ionisation_energy": 6.57, "electron_affinity": 0.86}, "bottom": {"ionisation_energy": 6.74, "electron_affinity": 1.03}, "gap": 5.71}, "HSE06": {"top": {"ionisation_energy": 6.46, "electron_affinity": 0.84}, "bottom": {"ionisation_energy": 6.64, "electron_affinity": 1.02}, "gap": 5.62}}, "change_in_the_crystal's_ionisation_energy_from_the_bare_film_as_the_faces'_mean": {"r²SCAN+rVV10": -1.98, "one-shot HSE06": -1.99, "HSE06": -2.08, "methods_agree_on_the_sign": "yes"}}, "r²SCAN+rVV10_structure": {"about": "Coordinations are Hoppe's effective ones, with their weighted bond lengths. An anion's charge is Bader's, with its hydrogens'. A face's anions are those down to 1.2 Å under its outer layer of cations.", "space_group_within_0.05_A": "P1", "its_cut_leaves_two_like_faces": true, "the_crystal": {"coordination": 6.8, "bond_A": 2.139, "bader_charge_e": 2.67, "anions": ["4 O on 3 cations at 2.11 Å, -1.33 e", "4 O on 4 cations at 2.18 Å, -1.34 e"]}, "layers_of_cations_from_the_top": {"coordination": [4.9, 6.6, 6.7, 6.7, 6.6, 4.9], "bond_A": [2.076, 2.137, 2.135, 2.135, 2.138, 2.072], "bader_charge_e": [2.51, 2.64, 2.67, 2.67, 2.64, 2.51]}, "spacings_between_them_A": [2.543, 2.634, 2.634, 2.633, 2.546], "their_changes_from_the_crystal's_percent": [-3.1, 0.4, 0.4, 0.3, -3.0], "each_face's_anions_and_any_foreign_ones_inside": {"top": ["1 N on 4 cations at 2.17 Å, -1.67 e", "1 NH2 on 2 cations at 2.32 Å, -0.67 e", "1 O on 2 cations at 2.02 Å, -1.29 e", "1 O on 3 cations at 2.08 Å, -1.32 e"], "bottom": ["1 N on 4 cations at 2.17 Å, -1.68 e", "1 NH2 on 2 cations at 2.32 Å, -0.67 e", "1 O on 2 cations at 2.02 Å, -1.29 e", "1 O on 3 cations at 2.08 Å, -1.32 e"]}, "cell_A": [[5.039, 0.0, 0.0], [0.0, 5.061, 0.0], [0.0, 0.0, 31.1]], "fractional_positions": {"H": "0.9214 0.4185 0.7745; 0.1420 0.6429 0.7635; 0.1274 0.1648 0.2365; 0.9053 0.9425 0.2255", "N": "0.0201 0.5052 0.7495; 0.4644 0.4776 0.6778; 0.4633 0.9844 0.3227; 0.0047 0.0280 0.2505", "O": "0.4777 0.9563 0.7468; 0.9359 0.0633 0.6887; 0.4705 0.9787 0.6625; 0.9407 0.5742 0.6523; 0.0636 0.0846 0.6043; 0.5373 0.4768 0.5885; 0.5346 0.9798 0.5803; 0.0651 0.5797 0.5654; 0.9335 0.0846 0.5187; 0.4600 0.4765 0.5043; 0.4598 0.9801 0.4962; 0.9283 0.5830 0.4801; 0.0590 0.0857 0.4334; 0.5339 0.4810 0.4201; 0.5357 0.9853 0.4121; 0.0686 0.5874 0.3944; 0.9438 0.0885 0.3470; 0.4727 0.4831 0.3378; 0.9351 0.5745 0.3100; 0.4812 0.4605 0.2535", "Hf": "0.2669 0.2058 0.7117; 0.7306 0.2373 0.6321; 0.2644 0.2243 0.5477; 0.7288 0.2298 0.4631; 0.2680 0.2279 0.3781; 0.7158 0.2482 0.2951", "Zr": "0.7147 0.7364 0.7059; 0.2653 0.7207 0.6219; 0.7320 0.7288 0.5369; 0.2612 0.7276 0.4522; 0.7326 0.7470 0.3679; 0.2677 0.7180 0.2872"}}, "notes_on_the_results": {"doubts": ["The bare film that its change counts from is only metastable, 0.04 J/m² over one that has left the phase, in r²SCAN+rVV10."]}, "run_times": ["a crystal's r²SCAN+rVV10 relaxation in VASP, with steps from PET-MAD, 2 runs (12 atoms): 255 to 281 s each on 16 vCPUs (AMD EPYC, Intel Xeon).", "a search of the faces with the learned potential PET-MAD, 5 runs (36 to 40 atoms): 199 to 444 s each on 16 vCPUs (AMD EPYC, Intel Xeon).", "a film's r²SCAN+rVV10 relaxation in VASP, with steps from PET-MAD, 5 runs (36 to 40 atoms): 528 to 1,433 s each on 16 vCPUs (AMD EPYC).", "relaxations with the learned potential PET-MAD, 3 runs (36 to 40 atoms): 23 to 48 s each on 8 vCPUs (Intel Xeon).", "a film's single points in VASP, in r²SCAN+rVV10, r²SCAN, PBEsol and the LDA, with Bader's charges by critic2, 2 runs (36 to 40 atoms): 488 to 811 s each on 16 vCPUs (AMD EPYC).", "a film's one-shot HSE06 single point in VASP, after one in r²SCAN+rVV10, 2 runs (36 to 40 atoms): 352 to 428 s each on 16 vCPUs (AMD EPYC, Intel Xeon).", "a film's HSE06 single point in VASP, after one in r²SCAN+rVV10, 2 runs (36 to 40 atoms): 1,581 to 1,780 s each on 32 vCPUs (AMD EPYC).", "a crystal's single points in VASP, in r²SCAN+rVV10, r²SCAN, PBEsol and the LDA, with Bader's charges by critic2 (12 atoms): 170 s on 8 vCPUs (AMD EPYC).", "a crystal's one-shot HSE06 single point in VASP, after one in r²SCAN+rVV10, 3 runs (12 atoms): 130 to 210 s each on 8 vCPUs (AMD EPYC).", "a crystal's HSE06 single point in VASP, after one in r²SCAN+rVV10 (12 atoms): 836 s on 16 vCPUs (AMD EPYC).", "a crystal's single points in VASP, in r²SCAN+rVV10, r²SCAN, PBEsol and the LDA, with Bader's charges by critic2, 2 runs (12 atoms): 169 to 322 s each on 16 vCPUs (AMD EPYC).", "a crystal's HSE06 single point in VASP, after one in r²SCAN+rVV10, 2 runs (12 atoms): 929 to 1,161 s each on 32 vCPUs (AMD EPYC).", "a molecule's r²SCAN+rVV10 relaxation in VASP, and its single points in the other functionals, 2 runs (3 to 4 atoms): 344 to 457 s each on 16 vCPUs (AMD EPYC, Intel Xeon)."]}